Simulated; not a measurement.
{"formula": "SrCaMgSbAs", "space_group": "Cmc2_1", "property": "spin–orbit splittings at the band edges", "method": {"name": "r²SCAN with spin–orbit coupling", "program": "dft", "known_error": "In our tests on 11 semiconductors with no atom heavier than tellurium, r²SCAN's split-off energies were typically 5% under the measured ones (in Carrier and Wei, arXiv:cond-mat/0403409), while its gaps are usually too narrow, and its spin splittings have had only one test against measurement (Sakano et al., arXiv:1205.3005)."}, "notes": ["The bands, and so the gap, were made self-consistent with spin–orbit coupling, with no atom moved.", "Coordinates of k are in the reciprocal axes of the conventional cell.", "The remaining notes are on the crystal's structure and ground state.", "The gap in r²SCAN+rVV10 is typically 20 to 30% too narrow, by our tests."], "values": {"r²SCAN_gap_without_the_coupling_eV": 1.31, "r²SCAN_gap_with_the_coupling_eV": 1.21, "valence_top_at": "near k = (0.01, 0.01, 0)", "conduction_bottom_at": "zone-boundary point k = (0, 1, 0)", "valence_spin_splitting_meV": 18, "valence_spin_splitting_coefficient_α_eV_Å": 0.46, "conduction_spin_splitting_meV": 0, "conduction_spin_splitting_coefficient_α_eV_Å": 0.05}, "structure": {"cell": {"a": 4.46, "b": 16.428, "c": 8.04}, "sites": [["Sr", "4a", 0, 0.0456, 0], ["Ca", "4a", 0, 0.2106, 0.3671], ["Mg", "4a", 0, 0.3988, 0.1557], ["Sb", "4a", 0, 0.432, 0.8004], ["As", "4a", 0, 0.1796, 0.7333]], "relaxed_in": "r²SCAN+rVV10", "starting_structure": "a calculated one from the Open Quantum Materials Database"}, "ground_state": {"method": "r²SCAN+rVV10", "program": "dft", "energy_above_hull_meV_per_atom": 41, "magnetic_order": "none"}, "notes_on_the_results": {"notes": ["Without the coupling, the valence edge at Γ has three levels within 213 meV. With it, the second pair of levels there lies 158 meV lower than the first, and the third 383 meV lower. The closest fit to one threefold level has a split-off energy of 261 meV. That doesn't count as a value, since the fit misses one of the levels by 25 meV.", "Without the coupling, the conduction edge isn't a threefold level that lies clear of the other bands, so it gets no split-off energy.", "Spins at the valence edge: the band's two branches lie 18 meV apart. The edge lies 0.020 Å⁻¹ from Γ, where time reversal makes them meet, and 4.1 meV higher than the band there. Near Γ they part by 2αk, with a linear coefficient α of 0.46 eV Å along [1 0 0], 0.06 along [0 1 0], and next to nothing at right angles to both. The spins keep mostly to one axis, along [0 1 0]. Their component along it makes up 99% of their squared length, with each direction of k weighted by its splitting squared. Rashba's pattern makes up 39% of the spins' squared length, with the same weights.", "Spins at the conduction edge: the band's two branches lie within 1 meV of each other. Near the zone-boundary point k = (0, 1, 0) they part by 2αk, with a linear coefficient α of 0.05 eV Å along [1 0 0], under 0.05 along [0 1 0], and next to nothing at right angles to both. The spins mix Rashba's pattern with Dresselhaus's. Their component along any one axis makes up at most 88% of their squared length, with each direction of k weighted by its splitting squared. Rashba's pattern makes up 82% of the spins' squared length, with the same weights."]}, "run_times": {"this_property": ["r²SCAN single point, 2 runs (10 atoms): 12 s (45 k-points) and 26 s (144 k-points) on 4 vCPUs (Intel Xeon).", "r²SCAN single point with band energies, 2 runs (10 atoms, 45 k-points): 12 s (bands at 8 k-points) and 25 s (bands at 45 k-points) on 4 vCPUs (Intel Xeon).", "r²SCAN+SOC single point with band energies (10 atoms, 45 k-points, with a search for the band edges over many further k-points): 80 s on 16 vCPUs (Intel Xeon).", "Together these used 26 vCPU-minutes."]}}